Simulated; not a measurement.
{"formula": "Sc4RuRh2", "space_group": "R-3m", "property": "Mössbauer parameters", "of": {"nucleus": "99Ru"}, "method": {"name": "r²SCAN", "program": "dft", "known_error": "In our tests its isomer shifts missed 11 measured ones by 0.06 mm/s on average, of a range of 1.9."}, "notes": ["The parameters are for atoms at rest. Velocities are for the γ ray of 89.4 keV. The coupling is eQVzz, for the excited level's tabulated quadrupole moment Q of +231 mb (Stone, IAEA, INDC(NDS)-0833, 2021).", "The isomer shift is against Ru metal, from the density at the nucleus by a straight line that is fitted to the measured shifts of 11 sites. Four of those are complex ions, which we calculated in salts of our own choice. We haven't compared this nucleus's calculated couplings with measured ones."], "structure": {"cell": {"a": 4.536, "c": 21.867}, "sites": [["Sc", "6c", 0, 0, 0.1252], ["Sc", "6c", 0, 0, 0.3761], ["Ru", "3a", 0, 0, 0], ["Rh", "6c", 0, 0, 0.2512]], "relaxed_in": "r²SCAN", "starting_structure": "a calculated one from the Alexandria database"}, "values": {"sites": {"Ru": {"isomer_shift_mm_per_s": -0.12, "quadrupole_coupling_mm_per_s": 0.13, "Vzz_1e21_V_per_m2": 1.74, "asymmetry": 0, "Vzz_axis": "along c (towards a neighbouring Sc)"}}}, "ground_state": {"method": "r²SCAN", "program": "dft", "energy_above_hull_meV_per_atom": 83, "magnetic_order": "none"}, "notes_on_the_results": {"notes": ["By Löwdin's projections, Ru's d orbitals hold 7.69 electrons, and dxy + dx²−y² − (dxz + dyz)/2 − dz² is +0.02, with z along the axis of Vzz. These counts move charge from anions to cations, so they compare only between sites with like neighbours, and to about 0.03 electron. A positive imbalance makes Vzz more positive, but uneven p orbitals, which aren't counted, often outweigh it."]}, "run_times": {"this_property": ["r²SCAN single point with electric field gradients (7 atoms, 2,916 k-points): 10 s on 16 vCPUs (AMD EPYC).", "r²SCAN single point with electric field gradients (7 atoms, 1,372 k-points): 11 s on 4 vCPUs (AMD EPYC).", "r²SCAN single point (7 atoms, 864 k-points): 12 s on 4 vCPUs (AMD EPYC).", "Together these used 4.2 vCPU-minutes."]}}